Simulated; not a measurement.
{"formula": "Fr2Ga2As2O7", "space_group": "Imm2", "property": "spin–orbit splittings at the band edges", "method": {"name": "r²SCAN with spin–orbit coupling", "program": "dft", "known_error": "In our tests on 11 semiconductors with no atom heavier than tellurium, r²SCAN's split-off energies were typically 5% under the measured ones (in Carrier and Wei, arXiv:cond-mat/0403409), while its gaps are usually too narrow, and its spin splittings have had only one test against measurement (Sakano et al., arXiv:1205.3005)."}, "notes": ["The bands, and so the gap, were made self-consistent with spin–orbit coupling, with no atom moved.", "Coordinates of k are in the reciprocal axes of the conventional cell.", "The remaining notes are on the crystal's structure and ground state.", "Nearly all the compounds of Fr from which the hull is built are copies of like elements' compounds, so a missing competing phase is likelier than usual.", "The gap in r²SCAN is typically 20 to 30% too narrow, by our tests."], "structure": {"cell": {"a": 5.577, "b": 10.376, "c": 9.023}, "sites": [["Fr", "2a", 0, 0, 0], ["Fr", "2b", 0, 0.5, 0.1458], ["Ga", "4d", 0, 0.1616, 0.4073], ["As", "4d", 0, 0.294, 0.7292], ["O", "2a", 0, 0, 0.334], ["O", "4d", 0, 0.1574, 0.6121], ["O", "8e", 0.2382, 0.2426, 0.8453]], "relaxed_in": "r²SCAN", "starting_structure": "a guess, made by putting other elements into another crystal's structure, with its cell estimated from like compounds, by learned potentials and a fit to DFT's volumes"}, "values": {"r²SCAN_gap_without_the_coupling_eV": 4.04, "r²SCAN_gap_with_the_coupling_eV": 4.03, "valence_top_at": "near k = (0.5, 0.06, 0.5)", "conduction_bottom_at": "near k = (0, 0, 0.69)", "valence_spin_splitting_meV": 11, "valence_spin_splitting_coefficient_α_eV_Å": 0.15, "conduction_spin_splitting_meV": 0}, "ground_state": {"method": "r²SCAN", "program": "dft", "energy_above_hull_meV_per_atom": 0, "magnetic_order": "none"}, "notes_on_the_results": {"notes": ["Without the coupling, neither edge is a threefold level that lies clear of the other bands, so no split-off energy is given.", "Spins at the valence edge: the band's two branches lie 11 meV apart. The edge lies 0.038 Å⁻¹ from the zone-boundary point k = (0.5, 0, 0.5), where time reversal makes them meet, and 2.6 meV higher than the band there. Near that point they part by 2αk, with a linear coefficient α of 0.15 eV Å along [0 1 0] and next to nothing across it. The spins keep mostly to one axis, roughly along [1 0 0]. Their component along it makes up 100% of their squared length, with each direction of k weighted by its splitting squared. The points that are equivalent to it, or nearly, have other axes, and over them all the share is 96%. Rashba's pattern makes up 53% of the spins' squared length, with the same weights.", "Spins at the conduction edge: the band's two branches lie within 1 meV of each other. The edge is a valley away from the k-points at which time reversal makes them meet, so it has no linear coefficient."]}, "run_times": {"this_property": ["r²SCAN+SOC single point with band energies (13 atoms, 45 k-points, with a search for the band edges over many further k-points): 4.7 min on 16 vCPUs (Intel Xeon)."]}}